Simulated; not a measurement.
{"molecule": "WO2(NEt2)2", "what": "How bis(diethylamido)dioxotungsten ionises, takes up an electron and breaks into ions, in the gas", "formula": "C8H20N2O2W", "ligands": {"NEt2": "diethylamido"}, "about": "Each species is calculated as one molecule in vacuum, in its lowest form found. Molecules are chosen to fill series, and some have never been made.", "series": ["The ions of WO2X2, in the gas", "Ions by the loss of O from WO2X2, in the gas", "Ions by the loss of X from WO2X2, in the gas"], "method": {"program": "PySCF 2.15.1, with density fitting. Our own code converges most of its orbitals, by direct minimisation, moves the atoms, and does some of its sums in a faster order.", "structures": "Relaxed in ωB97X-D3(BJ) and def2-TZVP (def2-SVP on C and H past 12 atoms), with core potentials beyond Kr, and with diffuse s and p functions for an anion. Differences of its forces gave the harmonic vibrations. Hirshfeld's charges and spins rest on spherical, spin-restricted Hartree–Fock atoms in their ground configurations, with fractional fillings.", "search": "A neutral's shapes, conformers and spins were searched with the learned potential OrbMol-v2, and then with DFT. Each ion was relaxed in its likely spins, first in def2-SVP, from the neutral's structure, from forms that the potential proposed and, with up to 8 atoms, from stretched and bent ones. It's the lowest form that any start reached, even if its bonds changed. Other isomers weren't searched for, and may lie lower. For WO2(NEt2)⁺, a low form with other bonds that the search had passed over was then tried in ωB97M-V. Whatever its spin, such a further form is given only if, with the shared terms, it's over 0.05 eV below the first in ωB97M-V, and below it in another functional too.", "energies": "Differences of single points on those structures, with all electrons and scalar relativity (X2C), in x2c-TZVPPall with diffuse s, p and d functions (on H, x2c-TZVPall with a diffuse s). Each electronic state is the lowest found in ωB97X-D3(BJ), and the other methods start from it. Open shells are unrestricted, and so is a singlet where that was found to lower it. The main method is ωB97M-V, whose VV10 term is added after convergence, and B2GP-PLYP is a double hybrid. Each species has the spin that is lowest in ωB97M-V, unless all three other functionals put another lower. PBE0, and r²SCAN more so, tend to spread a hole or an extra electron too widely, which makes such ions too stable. An anion counts only if it holds its electron, in ωB97M-V and at its own structure, since the energy of one that doesn't depends on the basis.", "shared_terms": "Every method's value includes the same spin–orbit shift, from two-component X2C with Boettger's screening, in a split-valence basis, with 30% exact and 70% non-collinear Slater exchange, whose spin part is scaled where a transition metal's spin would otherwise change. In tests that scaling itself lowered a state by up to 0.14 eV (2% of an ionisation energy), and which states had it isn't recorded. The shift can also miss much of a degenerate level's lowering, which matters most in small radicals of heavy metals. Adiabatic values and thresholds are for 0 K, with the same unscaled zero-point energies. Vertical ones have none. An affinity is positive where the anion lies below the neutral.", "neutrals_whose_search_was_refined_in_PBE0-D3(BJ)_in_dft": ["WO2(NEt2)2", "WO2(NEt2)", "NEt2"]}, "checks_against_measurements": ["On 24 measured vertical ionisation energies of transition metals' compounds (d⁰ and d¹⁰ halides and oxides, metallocenes and two carbonyls), ωB97M-V is off by a mean of 0.22 eV (2.3%), which passes the limit of 5% that was set beforehand, as do its trends. It had no case like this one, so this counts as unchecked.", "On 23 measured adiabatic ionisation energies of transition metals' compounds (small oxides, carbonyls, Cp compounds and three monofluorides), ωB97M-V is off by a mean of 0.22 eV (2.9%), which passes the limit of 5% that was set beforehand, as do its trends. It had no case like this one, so this counts as unchecked.", "On 36 measured adiabatic electron affinities of transition metals' compounds (mostly oxides and carbonyls, with only two halides), ωB97M-V is off by a mean of 0.20 eV (9.8%), which passes the limit of 12% that was set beforehand, as do its trends. It had no case like this one, so this counts as unchecked.", "On 14 measured vertical detachment energies (two thirds of them of metal halides' closed-shell anions), ωB97M-V is off by a mean of 0.13 eV (2.7%), but that is too few to judge. It gave no value for 1 more. Its mean signed error is -2.0%, and its largest is 0.22 eV. Its differences between related molecules are 17% off, and 5 of the 5 that are clearly not zero have the right sign. The other methods' mean errors are PBE0-D3(BJ) 11.1% on 14, r²SCAN-D4 15.0% on 14, B2GP-PLYP-D3(BJ) 5.4% on 14, CCSD(T) 1.2% on 14.", "On 16 measured thresholds of dissociative ionisation (of halomethanes, three hydrides and three carbonyls), ωB97M-V is off by a mean of 0.25 eV (2.1%), which passes the limit of 3% that was set beforehand, as do its trends. It had no case like this one, so this counts as unchecked.", "Vertical affinities and the other thresholds have no check of their own."], "check_of_the_search": "120 of these molecules, of up to 25 atoms, were drawn at random and calculated again from other starts, with twice the search. Of 63 main-group ones, 59 kept their ionisation energies and adiabatic affinity within 0.05 eV (about 0.5% of an ionisation energy), and in 1 a value changed by over 0.2 eV or only one search found the ion. Of 57 with a transition metal, 54 kept their ionisation energies and adiabatic affinity within 0.05 eV (about 0.5% of an ionisation energy), and in none a value changed by over 0.2 eV or only one search found the ion.", "check_in_a_second_code": "Psi4 1.11 repeated ωB97M-V's single points for 56 small molecules drawn at random, from its own first guess and with no search for the electronic state. Of 99 adiabatic ionisation energies and affinities, 88 agree within 0.02 eV (about 0.2% of an ionisation energy, or 1% of an affinity), and 9 differ by over 0.1 eV. In 8 of those Psi4's total energies are the higher, as they would be if it stopped in a higher state. The median difference is 0.3 meV. ", "doubts": ["Some of these results are doubtful; see the notes after them."], "ionisation": {"vertical_ionisation_energy": {"eV": {"ωB97M-V": 8.19, "PBE0-D3(BJ)": 7.88, "r²SCAN-D4": 7.68, "B2GP-PLYP-D3(BJ)": 8.1}, "agreement": "They agree on its sign, and span 0.51 eV (6% of ωB97M-V's).", "of_which_eV": {"spin–orbit": 0.0}}, "adiabatic_ionisation_energy": {"eV": {"ωB97M-V": 7.92, "PBE0-D3(BJ)": 7.74, "r²SCAN-D4": 7.57, "B2GP-PLYP-D3(BJ)": 7.84}, "agreement": "They agree on its sign, and span 0.35 eV (4% of ωB97M-V's).", "of_which_eV": {"zero-point": -0.01, "spin–orbit": 0.01}}, "the_ion's_relaxation_from_the_neutral's_structure_in_ωB97M-V_eV": -0.26, "the_orbital_that_is_emptied_in_ωB97M-V": {"percent_on": {"N 2p": 74, "C 2p": 11, "H 1s": 7, "O 2p": 4}, "rms_radius_Å": 2.3, "without_that_electron_it_is_a": "doublet"}}, "attachment": {"adiabatic_electron_affinity": {"eV": {"ωB97M-V": 0.63, "PBE0-D3(BJ)": 0.46, "r²SCAN-D4": 0.39, "B2GP-PLYP-D3(BJ)": 0.29}, "agreement": "They agree on its sign, and span 0.34 eV (54% of ωB97M-V's).", "of_which_eV": {"zero-point": 0.09, "spin–orbit": -0.02}}, "anion's_vertical_detachment_energy": {"eV": {"ωB97M-V": 1.7, "PBE0-D3(BJ)": 1.51, "r²SCAN-D4": 1.36, "B2GP-PLYP-D3(BJ)": 1.23}, "agreement": "They agree on its sign, and span 0.47 eV (28% of ωB97M-V's).", "of_which_eV": {"spin–orbit": 0.01}}, "the_extra_electron's_orbital_in_the_relaxed_anion_in_ωB97M-V": {"percent_on": {"W 5d": 62, "O 2p": 11, "N 2p": 11, "W 6s": 6}, "rms_radius_Å": 1.7, "without_that_electron_it_is_a": "singlet"}, "notes": ["At the neutral's structure, WO2(NEt2)2⁻ isn't bound in these calculations, so no vertical affinity is given.", "With its dipole of 5.1 D in ωB97M-V, the neutral may hold an electron very weakly at its own structure, farther out than these bases reach."]}, "breaking": {"a_threshold_is": "The least energy that an electron has to bring, for two parts at rest in their lowest forms. An ion can appear later than that, since no barrier or rate of breaking is calculated, and attachment happens only at the molecule's resonances, which aren't calculated either. A negative threshold means that the step gives out energy. To break a bond into neutrals or an ion pair, an electron usually has to excite the molecule first, which can take several eV more than the energy given. Only the breaks that are listed were calculated, and another, such as one within a ligand or the loss of H2 or HX, may need less.", "breaks": [{"parts": [{"species": "WO(NEt2)2", "name": "bis(diethylamido)oxotungsten", "spins": {"WO(NEt2)2": "singlet", "WO(NEt2)2⁺": "doublet", "WO(NEt2)2⁻": "doublet"}, "in_ωB97M-V_eV": {"adiabatic ionisation energy": 6.21, "adiabatic electron affinity": 0.34}}, {"species": "O", "name": "oxygen atom", "spins": {"O": "triplet", "O⁺": "quartet", "O⁻": "doublet"}, "in_ωB97M-V_eV": {"adiabatic ionisation energy": 13.79, "adiabatic electron affinity": 1.47}}], "thresholds": [{"bond dissociation energy at 0 K": "WO2(NEt2)2 → WO(NEt2)2 + O", "eV": {"ωB97M-V": 7.07, "PBE0-D3(BJ)": 7.17, "r²SCAN-D4": 7.47, "B2GP-PLYP-D3(BJ)": 7.33}, "agreement": "They agree on its sign, and span 0.40 eV (6% of ωB97M-V's).", "of_which_eV": {"zero-point": -0.08, "spin–orbit": 0.01}}, {"dissociative ionisation": "e⁻ + WO2(NEt2)2 → WO(NEt2)2⁺ + O + 2 e⁻", "eV": {"ωB97M-V": 13.27, "PBE0-D3(BJ)": 13.15, "r²SCAN-D4": 13.35, "B2GP-PLYP-D3(BJ)": 13.37}, "agreement": "They agree on its sign, and span 0.22 eV (2% of ωB97M-V's).", "of_which_eV": {"zero-point": -0.06, "spin–orbit": 0.04}, "dissociation_energy_of_WO2(NEt2)2⁺_into_these_in_ωB97M-V_eV": 5.36}, {"dissociative ionisation": "e⁻ + WO2(NEt2)2 → WO(NEt2)2 + O⁺ + 2 e⁻", "eV": {"ωB97M-V": 20.85, "PBE0-D3(BJ)": 21.0, "r²SCAN-D4": 21.16, "B2GP-PLYP-D3(BJ)": 20.98}, "agreement": "They agree on its sign, and span 0.31 eV (1% of ωB97M-V's).", "of_which_eV": {"zero-point": -0.08, "spin–orbit": 0.01}, "dissociation_energy_of_WO2(NEt2)2⁺_into_these_in_ωB97M-V_eV": 12.94}, {"dissociative attachment": "e⁻ + WO2(NEt2)2 → WO(NEt2)2⁻ + O", "eV": {"ωB97M-V": 6.73, "PBE0-D3(BJ)": 6.87, "r²SCAN-D4": 7.2, "B2GP-PLYP-D3(BJ)": 7.16}, "agreement": "They agree on its sign, and span 0.47 eV (7% of ωB97M-V's).", "of_which_eV": {"zero-point": -0.2, "spin–orbit": 0.02}, "dissociation_energy_of_WO2(NEt2)2⁻_into_these_in_ωB97M-V_eV": 7.36}, {"dissociative attachment": "e⁻ + WO2(NEt2)2 → WO(NEt2)2 + O⁻", "eV": {"ωB97M-V": 5.6, "PBE0-D3(BJ)": 5.81, "r²SCAN-D4": 5.98, "B2GP-PLYP-D3(BJ)": 5.96}, "agreement": "They agree on its sign, and span 0.38 eV (7% of ωB97M-V's).", "of_which_eV": {"zero-point": -0.08, "spin–orbit": 0.01}, "dissociation_energy_of_WO2(NEt2)2⁻_into_these_in_ωB97M-V_eV": 6.23}, {"ion pair": "e⁻ + WO2(NEt2)2 → WO(NEt2)2⁺ + O⁻ + e⁻", "eV": {"ωB97M-V": 11.81, "PBE0-D3(BJ)": 11.79, "r²SCAN-D4": 11.86, "B2GP-PLYP-D3(BJ)": 12.0}, "agreement": "They agree on its sign, and span 0.21 eV (2% of ωB97M-V's).", "of_which_eV": {"zero-point": -0.06, "spin–orbit": 0.04}}]}, {"parts": [{"species": "WO2(NEt2)", "name": "(diethylamido)dioxotungsten", "spins": {"WO2(NEt2)": "doublet", "WO2(NEt2)⁺": "singlet", "WO2(NEt2)⁻": "singlet"}, "in_ωB97M-V_eV": {"adiabatic ionisation energy, to WO2(NEt2)⁺ (rearranged)": 8.03, "adiabatic electron affinity": 1.79}, "notes": ["WO2(NEt2)⁺ has 1 new W–C contact at a bonding distance (2.70 Å).", "In ωB97M-V a singlet form of WO2(NEt2)⁺ with the neutral's bonds lies 0.11 eV higher at 0 K, and gives an ionisation energy of 8.14 eV."]}, {"species": "NEt2", "name": "diethylaminyl radical", "spins": {"NEt2": "doublet", "NEt2⁺": "singlet", "NEt2⁻": "singlet"}, "in_ωB97M-V_eV": {"adiabatic ionisation energy, to NEt2⁺ (rearranged)": 5.09, "adiabatic electron affinity": 0.66}, "notes": ["NEt2⁺ has 1 stretched or broken C–H bond (1.97 Å) and 1 new N–H contact at a bonding distance (1.02 Å).", "In the search's def2-SVP, the lowest form with the neutral's bonds is a triplet 3.6 eV higher, which may not be a minimum."]}], "thresholds": [{"bond dissociation energy at 0 K": "WO2(NEt2)2 → WO2(NEt2) + NEt2", "eV": {"ωB97M-V": 3.82, "PBE0-D3(BJ)": 3.8, "r²SCAN-D4": 3.72, "B2GP-PLYP-D3(BJ)": 4.08}, "agreement": "They agree on its sign, and span 0.36 eV (9% of ωB97M-V's).", "of_which_eV": {"zero-point": -0.14, "spin–orbit": 0.05}}, {"dissociative ionisation": "e⁻ + WO2(NEt2)2 → WO2(NEt2)⁺ (rearranged) + NEt2 + 2 e⁻", "eV": {"ωB97M-V": 11.85, "PBE0-D3(BJ)": 11.65, "r²SCAN-D4": 11.49, "B2GP-PLYP-D3(BJ)": 11.72}, "agreement": "They agree on its sign, and span 0.36 eV (3% of ωB97M-V's).", "of_which_eV": {"zero-point": -0.14, "spin–orbit": 0.01}, "dissociation_energy_of_WO2(NEt2)2⁺_into_these_in_ωB97M-V_eV": 3.93}, {"dissociative ionisation": "e⁻ + WO2(NEt2)2 → WO2(NEt2) + NEt2⁺ (rearranged) + 2 e⁻", "eV": {"ωB97M-V": 8.92, "PBE0-D3(BJ)": 8.97, "r²SCAN-D4": 8.98, "B2GP-PLYP-D3(BJ)": 9.14}, "agreement": "They agree on its sign, and span 0.22 eV (2% of ωB97M-V's).", "of_which_eV": {"zero-point": -0.02, "spin–orbit": 0.05}, "dissociation_energy_of_WO2(NEt2)2⁺_into_these_in_ωB97M-V_eV": 1.0}, {"dissociative attachment": "e⁻ + WO2(NEt2)2 → WO2(NEt2)⁻ + NEt2", "eV": {"ωB97M-V": 2.04, "PBE0-D3(BJ)": 2.2, "r²SCAN-D4": 2.18, "B2GP-PLYP-D3(BJ)": 2.4}, "agreement": "They agree on its sign, and span 0.36 eV (18% of ωB97M-V's).", "of_which_eV": {"zero-point": -0.18, "spin–orbit": 0.04}, "dissociation_energy_of_WO2(NEt2)2⁻_into_these_in_ωB97M-V_eV": 2.66}, {"dissociative attachment": "e⁻ + WO2(NEt2)2 → WO2(NEt2) + NEt2⁻", "eV": {"ωB97M-V": 3.16, "PBE0-D3(BJ)": 3.22, "r²SCAN-D4": 3.12, "B2GP-PLYP-D3(BJ)": 3.41}, "agreement": "They agree on its sign, and span 0.29 eV (9% of ωB97M-V's).", "of_which_eV": {"zero-point": -0.22, "spin–orbit": 0.05}, "dissociation_energy_of_WO2(NEt2)2⁻_into_these_in_ωB97M-V_eV": 3.79}, {"ion pair": "e⁻ + WO2(NEt2)2 → WO2(NEt2)⁻ + NEt2⁺ (rearranged) + e⁻", "eV": {"ωB97M-V": 7.13, "PBE0-D3(BJ)": 7.37, "r²SCAN-D4": 7.44, "B2GP-PLYP-D3(BJ)": 7.47}, "agreement": "They agree on its sign, and span 0.34 eV (5% of ωB97M-V's).", "of_which_eV": {"zero-point": -0.05, "spin–orbit": 0.04}}]}], "notes": ["In ωB97M-V the lowest dissociative ionisation here is e⁻ + WO2(NEt2)2 → WO2(NEt2) + NEt2⁺ (rearranged) + 2 e⁻, at 8.92 eV. It's the lowest in the other methods too.", "Of the thresholds given, the lowest whose ion keeps its own bonds is e⁻ + WO2(NEt2)2 → WO(NEt2)2⁺ + O + 2 e⁻, at 13.27 eV.", "In ωB97M-V the lowest dissociative attachment here is e⁻ + WO2(NEt2)2 → WO2(NEt2)⁻ + NEt2, at 2.04 eV. It's the lowest in the other methods too."]}, "structures": [{"species": "WO2(NEt2)2", "spin": "singlet", "in_ωB97X-D3(BJ)": {"parts": [{"part": "W", "count": 1, "Hirshfeld_charge_e": 0.78}, {"part": "O", "count": 2, "distances_Å": {"W–O": 1.717}, "Hirshfeld_charge_e": -0.38}, {"part": "NEt2", "count": 2, "distances_Å": {"W–N": 1.935}, "Hirshfeld_charge_e": 0.0}], "angles_degrees": {"N–W–N": [109], "N–W–O": [107, 109], "O–W–O": [115]}, "zero_point_energy_eV": 7.802, "atoms_Å": "W 0.000 0.000 0.000; O -0.256 1.531 -0.734; O 1.641 -0.487 0.136; C 0.370 -2.961 -2.423; C -0.428 -2.723 -1.145; N -0.919 -1.346 -1.043; C -2.186 -1.067 -1.721; C -3.398 -1.409 -0.856; H -0.232 -2.736 -3.317; H 1.260 -2.314 -2.435; H 0.700 -4.010 -2.489; H -1.287 -3.415 -1.084; H 0.206 -2.943 -0.271; H -2.219 -1.633 -2.669; H -2.208 -0.001 -1.995; H -3.392 -2.470 -0.561; H -3.397 -0.805 0.065; H -4.336 -1.211 -1.398; C -1.282 2.256 2.840; C -1.829 1.023 2.128; N -0.772 0.071 1.774; C -0.383 -0.873 2.822; C -1.285 -2.105 2.862; H -0.590 2.797 2.178; H -2.099 2.940 3.123; H -0.737 1.980 3.757; H -2.354 1.332 1.211; H -2.578 0.508 2.755; H -0.399 -0.354 3.797; H 0.661 -1.177 2.649; H -1.229 -2.655 1.910; H -0.984 -2.787 3.674; H -2.338 -1.825 3.026"}}, {"species": "WO2(NEt2)2⁺", "spin": "doublet", "⟨S²⟩_in_ωB97M-V": 0.77, "starts_relaxed": {"by the learned potential": 40, "by DFT": 3}, "in_ωB97X-D3(BJ)": {"parts": [{"part": "W", "count": 1, "Hirshfeld_charge_e": 0.82, "Hirshfeld_spin": -0.05}, {"part": "O", "count": 1, "distances_Å": {"W–O": 1.701}, "Hirshfeld_charge_e": -0.31, "Hirshfeld_spin": 0.0}, {"part": "O", "count": 1, "distances_Å": {"W–O": 1.699}, "Hirshfeld_charge_e": -0.31, "Hirshfeld_spin": 0.03}, {"part": "NEt2", "count": 1, "distances_Å": {"W–N": 2.1}, "Hirshfeld_charge_e": 0.56, "Hirshfeld_spin": 0.89}, {"part": "NEt2", "count": 1, "distances_Å": {"W–N": 1.909}, "Hirshfeld_charge_e": 0.25, "Hirshfeld_spin": 0.13}], "angles_degrees": {"N–W–N": [109], "N–W–O": [104, 109, 110, 112], "O–W–O": [112]}, "zero_point_energy_eV": 7.79, "atoms_Å": "W 0.000 0.000 0.000; O -1.297 0.213 -1.079; O 0.433 -1.635 0.159; C 1.374 0.000 2.963; C -0.036 0.545 3.095; N -0.734 0.704 1.837; C -2.091 1.226 1.906; C -3.100 0.067 1.840; H 2.008 0.681 2.376; H 1.825 -0.092 3.961; H 1.381 -1.001 2.504; H -0.673 -0.109 3.724; H -0.053 1.533 3.594; H -2.243 1.894 1.044; H -2.209 1.799 2.837; H -3.024 -0.477 0.887; H -2.954 -0.634 2.675; H -4.113 0.488 1.912; C 3.405 0.039 -1.795; C 2.891 0.466 -0.426; N 1.527 1.039 -0.484; C 1.422 2.317 -1.215; C 0.212 3.134 -0.787; H 2.736 -0.711 -2.245; H 3.498 0.890 -2.486; H 4.402 -0.414 -1.688; H 3.546 1.231 0.025; H 2.874 -0.397 0.255; H 1.390 2.113 -2.298; H 2.351 2.875 -1.014; H -0.733 2.637 -1.056; H 0.235 3.330 0.299; H 0.216 4.107 -1.300"}}, {"species": "WO2(NEt2)2⁻", "spin": "doublet", "⟨S²⟩_in_ωB97M-V": 0.75, "starts_relaxed": {"by the learned potential": 40, "by DFT": 3}, "in_ωB97X-D3(BJ)": {"parts": [{"part": "W", "count": 1, "Hirshfeld_charge_e": 0.61, "Hirshfeld_spin": 0.75}, {"part": "O", "count": 2, "distances_Å": {"W–O": 1.754}, "Hirshfeld_charge_e": -0.48, "Hirshfeld_spin": 0.03}, {"part": "NEt2", "count": 1, "distances_Å": {"W–N": 2.041}, "Hirshfeld_charge_e": -0.34, "Hirshfeld_spin": 0.11}, {"part": "NEt2", "count": 1, "distances_Å": {"W–N": 2.021}, "Hirshfeld_charge_e": -0.31, "Hirshfeld_spin": 0.09}], "angles_degrees": {"N–W–N": [89], "N–W–O": [109, 110, 113, 115], "O–W–O": [117]}, "zero_point_energy_eV": 7.713, "atoms_Å": "W 0.000 0.000 0.000; O 0.522 1.668 -0.147; O 1.239 -1.228 -0.172; C -1.420 -2.971 -1.641; C -2.176 -1.835 -0.940; N -1.607 -0.514 -1.148; C -1.720 -0.051 -2.522; C -1.764 1.472 -2.617; H -1.446 -2.855 -2.738; H -0.365 -2.965 -1.322; H -1.863 -3.952 -1.395; H -3.239 -1.846 -1.274; H -2.182 -2.036 0.144; H -2.656 -0.461 -2.959; H -0.896 -0.430 -3.166; H -2.636 1.862 -2.067; H -0.863 1.916 -2.166; H -1.834 1.800 -3.670; C -2.708 1.669 1.998; C -2.527 0.163 1.774; N -1.134 -0.229 1.657; C -0.476 -0.459 2.931; C -0.625 -1.905 3.417; H -2.261 2.223 1.157; H -3.776 1.941 2.077; H -2.200 2.001 2.919; H -3.053 -0.115 0.848; H -3.017 -0.395 2.600; H -0.859 0.235 3.708; H 0.599 -0.231 2.830; H -0.168 -2.587 2.682; H -0.135 -2.061 4.395; H -1.689 -2.178 3.519"}}], "notes_on_the_results": {"doubts": ["In the reference determinant of B2GP-PLYP-D3(BJ), WO2(NEt2)2⁺ at the neutral's structure is a mixture of spins (⟨S²⟩ is 0.93, against 0.75 for a pure doublet), which makes B2GP-PLYP-D3(BJ) less sure."]}, "run_times": ["ωB97X-D3(BJ) relaxations of a neutral species, with its vibrations, and its single points in four functionals and with spin–orbit coupling, and its ions at that structure, its Hartree–Fock orbitals and its dipole in small fields, in PySCF, 2 runs (32 to 33 atoms): 3,527 to 4,063 s each on 16 vCPUs (AMD EPYC).", "search over the ions' shapes, conformers and spins, with the learned potential OrbMol-v2, 4 runs (15 to 33 atoms): 138 to 407 s each on 4 vCPUs (AMD EPYC).", "ωB97X-D3(BJ) relaxations of a cation, with its vibrations, and its single points in four functionals and with spin–orbit coupling, in PySCF, 2 runs (32 to 33 atoms): 2,629 to 4,206 s each on 16 vCPUs (AMD EPYC).", "ωB97X-D3(BJ) relaxations of an anion, with its vibrations, and its single points in four functionals and with spin–orbit coupling, in PySCF, 2 runs (32 to 33 atoms): 6,267 to 6,289 s each on 16 vCPUs (AMD EPYC).", "search over shapes, conformers and spins, with the learned potential OrbMol-v2 (32 atoms): 301 s on 4 vCPUs (AMD EPYC).", "ωB97X-D3(BJ) relaxations of a neutral species, with its vibrations, and its single points in four functionals and with spin–orbit coupling, and its ions at that structure, its Hartree–Fock orbitals and its dipole in small fields, in PySCF, 2 runs (1 to 15 atoms): 36 to 705 s each on 4 vCPUs (AMD EPYC).", "ωB97X-D3(BJ) relaxations of a cation, with its vibrations, and its single points in four functionals and with spin–orbit coupling, in PySCF, 2 runs (1 to 15 atoms): 7 to 371 s each on 4 vCPUs (AMD EPYC).", "ωB97X-D3(BJ) relaxations of an anion, with its vibrations, and its single points in four functionals and with spin–orbit coupling, in PySCF, 2 runs (1 to 15 atoms): 10 to 432 s each on 4 vCPUs (AMD EPYC).", "ωB97X-D3(BJ) relaxations of a neutral species, with its vibrations, and its single points in four functionals and with spin–orbit coupling, and its ions at that structure, its Hartree–Fock orbitals and its dipole in small fields, in PySCF (18 atoms): 1,284 s on 8 vCPUs (AMD EPYC).", "ωB97X-D3(BJ) relaxations of a cation, with its vibrations, and its single points in four functionals and with spin–orbit coupling, in PySCF, 2 runs (18 atoms): 450 to 1,209 s each on 8 vCPUs (AMD EPYC).", "ωB97X-D3(BJ) relaxations of an anion, with its vibrations, and its single points in four functionals and with spin–orbit coupling, in PySCF (18 atoms): 1,556 s on 8 vCPUs (AMD EPYC)."]}